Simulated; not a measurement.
{"formula": "Ba3CoSb2O9", "space_group": "P6_3/mmc", "property": "surface energy and band edges", "of": {"face": "(0 0 0 1)", "termination": "half a plane of Co, with BaO3 at 1.24 Å beneath it as cut"}, "method": {"name": "r²SCAN+U (U = 2.3 eV on Co) on a slab", "program": "dft", "known_error": "Magnets with a gap are untested, and on ten faces of other crystals ionisation energies were on average 0.8 eV too low in r²SCAN and 0.4 eV off in HSE06, and up to 1.7 and 1.1 too low. No slab in those tests had a U."}, "notes": ["The slab was started in the crystal's magnetic order, and no other was tried at the face.", "The band edges are the crystal's own, and leave out the face's states in the gap.", "The moments are sizes, for each element's outermost atoms, however deep those lie. Each is within a sphere whose radius is about 0.4 of its atom's shortest bond, so a change in that bond at the face changes the value by that alone.", "The cut leaves half of one plane on each side, and a face that ends in a whole plane can have very different values.", "The cut breaks 20.1 Ba–O (3.00 Å) and 10.1 Co–O (2.11 Å) bonds per nm², for the two new faces together.", "The slab is bare and stoichiometric. A learned potential (PET-OMat) chose its cut and starting positions, from which r²SCAN+U relaxed it, with its middle held. A reconstruction may have been missed.", "The values leave out spin–orbit coupling.", "The remaining notes are on the crystal's structure and ground state.", "In our tests on oxides, the gap in r²SCAN with a U missed measured ones by 0.5 eV on average, and was about as often too wide as too narrow.", "r²SCAN+U can choose the wrong magnetic order, or give one to a crystal that really has none."], "caution": "Some of these results are doubtful; see the notes after them.", "values": {"surface_energy_J_per_m2": 0.98, "ionisation_energy_eV": 4.89, "electron_affinity_eV": 2.04, "gap_at_face_eV": 2.49, "empty_surface_states_below_conduction_bottom_eV": 0.35, "tensile_surface_stress_averaged_over_directions_N_per_m": -1.5, "outer_atoms_move_out_from_slab_middle_A": {"Co": -0.76}, "moment_within_spheres_of_topmost_atoms_μB": {"Co": 2.36}, "their_moment_within_spheres_in_the_crystal_μB": {"Co": 2.63}}, "structure": {"cell": {"a": 5.868, "c": 14.514}, "sites": [["Ba", "2b", 0, 0, 0.25], ["Ba", "4f", "1/3", "2/3", 0.0877], ["Co", "2a", 0, 0, 0], ["Sb", "4f", "1/3", "2/3", 0.6518], ["O", "6h", 0.5186, 0.0372, 0.25], ["O", "12k", 0.1696, 0.3392, 0.5844]], "relaxed_in": "r²SCAN+U (U = 2.3 eV on Co)", "starting_structure": "a measured one from the Crystallography Open Database", "slab": {"atoms": 120, "thickness_A": 29.0, "surface_cell": {"a": 5.87, "b": 10.16, "gamma": 90.0}}}, "ground_state": {"method": "r²SCAN+U", "program": "dft", "energy_above_hull_meV_per_atom": 0, "magnetic_order": "antiferromagnetic"}, "notes_on_the_results": {"notes": ["A calculation of the band edges in HSE06 failed.", "In the slab's middle, the orbitals that have a U started from the crystal's own filling. Near its faces they went on from a thinner slab's, which had started from that too. The free atoms were slightly shaken. Some or all of the outer Co ions ended in another filling than the crystal's. The outer ions' other fillings weren't searched, and one may lie lower."]}, "run_times": {"this_property": ["The learned potential PET-OMat, first guess at the structure, which DFT may not use (60 atoms): 10 s on 4 vCPUs (AMD EPYC).", "The learned potential PET-OMat, screening and relaxations of candidate slabs, 5 runs: from 11 s (at most 96 atoms) to 15 min (at most 200 atoms, 8 faces) on 16 vCPUs (AMD EPYC), summing to 30 min.", "r²SCAN+U relaxation in a fixed cell, 6 runs (spin-polarised): from 1.9 min (60 atoms, 16 k-points, 6 steps) to 17 min (120 atoms, 6 k-points, cell with vacuum, 10 steps) on 16 vCPUs (AMD EPYC), summing to 51 min.", "r²SCAN+U single point, 8 runs (spin-polarised): from 21 s (60 atoms, 24 k-points) to 9.5 min (180 atoms, 8 k-points, cell with vacuum) on 16 vCPUs (AMD EPYC), summing to 22 min.", "r²SCAN+U single point with band energies, 3 runs (8 k-points, spin-polarised): from 18 s (60 atoms, bands at 1 k-point) to 30 min (180 atoms, bands at 22 k-points, cell with vacuum) on 16 vCPUs (AMD EPYC), summing to 41 min.", "HSE06 single point with band energies (60 atoms, 6 k-points, bands at 1 k-point, spin-polarised): 78 s on 32 vCPUs (AMD EPYC).", "HSE06 single point (120 atoms, 3 k-points, spin-polarised, cell with vacuum): 9.1 h on 32 vCPUs (Intel Xeon).", "HSE06 single point, unfinished (60 atoms, 6 k-points, spin-polarised, cell with vacuum): 20 h on 16 vCPUs (AMD EPYC).", "r²SCAN+U single point, out of memory, 2 runs (300 atoms, 4 k-points, spin-polarised, cell with vacuum): 58 to 78 s each on 32 vCPUs.", "Together these used 650 vCPU-hours.", "These runs were for 4 cuts of its faces together."]}}